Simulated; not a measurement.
{"formula": "Ca2CuTeO6", "space_group": "P2_1/c", "property": "Bader charges", "method": {"name": "r²SCAN+U (U = 3 eV on Cu), with Bader's analysis of the density", "program": "our DFT code", "known_error": "In our tests on over 100 crystals, our DFT code's and VASP's mean charges of an element differed by 0.01 e in the median, and by about 0.3 e at most, in perchlorates, where our DFT code's match a calculation with all the electrons."}, "notes": ["A Bader charge is not an oxidation state: in a salt it's usually smaller, and in an alloy it also counts how the atoms share the space.", "Our own script averages the atoms' charges, and gives any maximum of the density on a bond between two like atoms of a non-metal or metalloid to those atoms.", "The values leave out spin–orbit coupling.", "The remaining notes are on the crystal's structure and ground state.", "In our tests on ten oxides and oxychlorides of divalent Cu, the gap in r²SCAN with a U missed measured ones by 0.4 eV on average, and was from 1.0 too narrow to 0.4 too wide.", "r²SCAN+U can choose the wrong magnetic order, or give one to a crystal that really has none."], "values": {"mean_charges_e": {"Ca": 1.62, "Cu": 1.3, "Te": 3.39, "O": -1.32}, "mean_basin_volumes_Å3": {"Ca": 11.4, "Cu": 9.1, "Te": 8.4, "O": 12.9}}, "structure": {"cell": {"a": 5.521, "b": 5.715, "c": 9.267, "beta": 126.46}, "sites": [["Ca", "4e", 0.2587, 0.0579, 0.7498], ["Cu", "2a", 0, 0, 0], ["Te", "2d", 0.5, 0, 0.5], ["O", "4e", 0.1548, 0.0344, 0.2496], ["O", "4e", 0.2599, 0.6818, 0.0457], ["O", "4e", 0.3713, 0.2182, 0.0498]], "relaxed_in": "r²SCAN+U (U = 3 eV on Cu)", "starting_structure": "a calculated one from the Alexandria database"}, "ground_state": {"method": "r²SCAN+U", "program": "our DFT code", "energy_above_hull_meV_per_atom": 20, "magnetic_order": "antiferromagnetic"}, "run_times": {"this_property": ["Our DFT code, r²SCAN+U single point with Bader charges (20 atoms, 160 k-points, spin-polarised): 53 s on 16 vCPUs (AMD EPYC)."]}}